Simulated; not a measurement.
{"series": "Guests making the same hops into vacancies of amorphous NbN, in which only the guest changes", "guest": "Sb", "host": "amorphous NbN", "what": "One Sb atom on a site of Nb, hopping into a vacancy of that site's element beside it. A real glass needn't diffuse by vacancies, which can close up, above all when it's warm.", "method": "Plane-wave PAW DFT in our DFT code, in neutral cells at the host's own lattice, with a Gaussian smearing of 0.1 eV and no vibrational terms. r²SCAN relaxed the atoms to about 0.025 eV/Å, and ran climbing-image elastic bands to 0.06, at the one k-point (¼, ¼, ¼) and without the program's default test that a top has only one unstable direction. Its energies are single points with a search for lower electronic states, on a shifted 2×2×2 mesh, with a smooth cutoff centred on 510 eV, and are extrapolated to no smearing. PBEsol and RPBE have the same structures, scaled to the host's volume in that functional, with no relaxation or search of their own, so a very low barrier can come out negative. They start from r²SCAN's state, or for a foreign guest from V to Ni afresh, with a moment on it.", "search": "The learned potential PET-MAD-S 1.6 tried 24 random vacancies, each with up to three of its nearest like atoms. 23 stayed open at both ends of a hop with a barrier, and each took its easiest such hop. r²SCAN ran 12 of them for the host's own atom, and these are among those that it confirmed. So they aren't a fair sample of all its sites, and probably favour that atom over a guest. A guest starts from that atom's band. The potential also relaxed three bowed paths for it, and r²SCAN ran the lowest that went another way, if that was about as low. Other neighbours' hops, and the vacancy's way back round the guest, weren't tried.", "definitions": "The substitution energy is that of exchanging a host atom for the guest, with both elements as reservoirs. It and the binding count from any lower state to which the host relaxed once its atom was put back (host_settled_by_eV). A vacancy's formation energy is against its own element too. The binding is positive where the guest makes the vacancy cheaper to form. The barrier is the path's top over its start. The activation over the host's own atom is the guest's barrier, less that atom's on the same hop and less the binding. An element's reference is its crystal, relaxed in each functional: rhombohedral Sb; body-centred cubic Nb. A rate is (kT/h) exp(−barrier/kT), with that prefactor assumed, for a guest that is already at the start. It ignores the hop back, and so is no rate of diffusion. Neighbours lie within 0.45 Å of the sum of the two covalent radii. Charges and volumes are Bader's, and are null where the program warned of unstable basins at or beside the guest, and for Be, whose charges proved erratic. Moments are Hirshfeld's, and in a host that is otherwise no magnet a small one on the cell alone may be an artefact. atoms_near lists those within 3.6 Å of the guest, by their x, y and z from it in Å. band is at the one k-point, and gives each image's distance of the guest from its start in Å, and its energy in eV. Of the other bands, an unfinished one was usually stopped as too high, so its top is no saddle, and one to no well ends under 0.05 eV below its top. band's_warnings are the program's own codes. estimated_change_at_a_relaxed_volume_eV comes from the pressures and the bulk modulus, and isn't included in any value.", "lab_check": "This sort of host hasn't been checked. In metallic glasses, changes between guests in the main method's mean activation over the host's own atom missed those in measured activation energies of diffusion by 105% of their size.", "known_errors": "Sites differ, and one guest's barriers in one host scatter by a median 60% of their mean. A missed path leaves a barrier too high. Twice as many bowed paths from another seed moved 48 barriers by a mean of 0.000 eV (0.0% of their mean size). Going from the one k-point to the mesh moved 1309 barriers of voids and vacancies by a mean of 0.05 eV (5% of their mean size), and a 3×3×3 mesh then moved 16 voids' barriers by a mean of 0.02 eV (1% of their mean size). VASP's r²SCAN, on the same structures, differed from 23 barriers by a mean of 0.005 eV (0.5% of their mean size). The test of a top's order left 13 voids' barriers unchanged, 12 of them in metallic glasses. Three more, in trial cells of nitrides, gave no comparison, as the repeat found a lower start. No larger cell was tried.", "the_host": {"cells": "3 periodic cells with no surface, chosen from four or five for a low energy and no strong Bragg peak, though so small a cell can be partly ordered or demixed. Learned potentials quenched them from the melt (NEP89, under 1 GPa, at about 100 K/ps; PET-MAD-S 1.6 at about 200 K/ps), with springs to keep hot anions from pairing. The learned PET-MAD-S 1.6 annealed each briefly and kept whichever of 500 or more local disturbances, swaps of unlike atoms among them, lowered it, and r²SCAN relaxed it to about zero stress. Such a glass can still settle further, and a deposited film can be more porous, less pure or crystalline.", "atoms_in_a_cell": {"N": 56, "Nb": 56}, "in_r²SCAN_without_spin": {"density_g_cm3": 7.47, "one_cell's_rough_bulk_modulus_GPa": 240, "states_at_the_Fermi_level_per_eV_and_atom": 0.36, "mean_Bader_charges_e": {"N": -1.64, "Nb": 1.64}}}, "over_the_hops": {"on_Nb_sites": {"substitution_energy_eV": {"count": 4, "mean": {"r²SCAN": 4.21, "PBEsol": 4.15, "RPBE": 3.89}, "r²SCAN's_range": [3.49, 4.73], "r²SCAN's_standard_error": 0.27, "methods'_agreement_beyond_0.05_eV": {"on_each_member's_sign": {"agree": 4, "disagree": 0}, "on_each_pair's_order": {"agree": 5, "disagree": 1}}}, "binding_to_the_vacancy_eV": {"count": 3, "mean": {"r²SCAN": 0.23, "PBEsol": 0.31, "RPBE": 0.18}, "r²SCAN's_range": [-0.08, 0.48], "r²SCAN's_standard_error": 0.17, "methods'_agreement_beyond_0.05_eV": {"on_each_member's_sign": {"agree": 2, "disagree": 1}, "on_each_pair's_order": {"agree": 3, "disagree": 0}}}, "barrier_eV": {"count": 3, "mean": {"r²SCAN": 0.71, "PBEsol": 0.71, "RPBE": 0.72}, "r²SCAN's_range": [0.49, 0.86], "r²SCAN's_standard_error": 0.11, "methods'_agreement_beyond_0.05_eV": {"on_each_member's_sign": {"agree": 3, "disagree": 0}, "on_each_pair's_order": {"agree": 2, "disagree": 0, "too_close_to_tell": 1}}}, "activation_over_the_host's_own_atom_eV": {"count": 3, "mean": {"r²SCAN": -1.25, "PBEsol": -1.45, "RPBE": -1.21}, "r²SCAN's_range": [-2.0, -0.2], "r²SCAN's_standard_error": 0.54, "methods'_agreement_beyond_0.05_eV": {"on_each_member's_sign": {"agree": 3, "disagree": 0}, "on_each_pair's_order": {"agree": 3, "disagree": 0}}}}}, "hops": [{"hop": 1, "cell": 1, "between_sites_of": "Nb", "doubts": ["Some of these results are doubtful; see the notes after them."], "barrier_eV": {"r²SCAN": 0.49, "PBEsol": 0.47, "RPBE": 0.58}, "end_over_start_eV": {"r²SCAN": 0.49, "PBEsol": 0.47, "RPBE": 0.58}, "substitution_energy_eV": {"r²SCAN": 4.73, "PBEsol": 4.42, "RPBE": 4.43}, "binding_to_the_vacancy_eV": {"r²SCAN": 0.48, "PBEsol": 0.44, "RPBE": 0.4}, "activation_over_the_host's_own_atom_eV": {"r²SCAN": -2.0, "PBEsol": -2.06, "RPBE": -1.9}, "barrier_of_the_host's_own_atom_eV": {"r²SCAN": 2.01, "PBEsol": 2.09, "RPBE": 2.08}, "vacancy's_formation_energy_with_no_guest_eV": {"r²SCAN": 2.14, "PBEsol": 2.45, "RPBE": 1.7}, "log10_of_the_hop's_rate_per_s": {"100 °C": {"r²SCAN": 6.3, "PBEsol": 6.6, "RPBE": 5.1, "spread": 1.5}, "400 °C": {"r²SCAN": 9.5, "PBEsol": 9.6, "RPBE": 8.8, "spread": 0.8}}, "in_r²SCAN": {"with_no_vacancy": {"distance_from_the_site_Å": 0.2, "neighbours": {"N": {"count": 5, "shortest_Å": 2.26, "mean_Å": 2.37}, "Nb": {"count": 10, "shortest_Å": 2.84, "mean_Å": 3.08}}, "charge_e": 0.84, "volume_Å³": 16.3, "moment_μB": 0.0}, "at_the_start": {"neighbours": {"N": {"count": 4, "shortest_Å": 2.12, "mean_Å": 2.34}, "Nb": {"count": 9, "shortest_Å": 3.05, "mean_Å": 3.16}}, "charge_e": 1.02, "volume_Å³": 18.3, "moment_μB": 0.0, "atoms_near": "N 0.91 0.96 1.66; N -0.59 2.06 -0.67; N 0.65 -2.27 -0.74; N -0.88 -1.14 2.09; N -1.03 -0.44 -2.30; Nb -2.75 -0.93 0.95; Nb -2.34 1.89 0.61; Nb 1.03 -0.98 -2.75; Nb 0.88 1.91 -2.30; Nb -0.34 -2.92 1.11; Nb 0.86 2.92 0.78; Nb -0.73 0.80 2.99; Nb -1.41 -2.44 -1.51; N 2.36 2.42 -0.62; N 2.58 0.29 -2.25; N -3.36 0.38 -0.71; Nb -2.12 1.58 -2.26; Nb 2.48 -2.55 0.13"}, "at_the_top": {"neighbours": {"N": {"count": 2, "shortest_Å": 2.01, "mean_Å": 2.08}, "Nb": {"count": 6, "shortest_Å": 2.73, "mean_Å": 3.11}}, "charge_e": 1.2, "volume_Å³": 17.9, "moment_μB": 0.0, "atoms_near": "N -0.89 0.98 1.51; N 1.74 0.83 0.96; N 0.51 2.35 -0.85; N 0.83 0.20 -2.48; N 2.24 -1.34 -0.32; Nb 0.65 -2.65 -0.13; N -1.25 -2.40 -0.99; Nb 2.22 -1.00 1.90; Nb -1.07 2.88 0.54; Nb -0.94 1.71 -2.46; N -2.41 1.92 -0.88; Nb -0.76 -1.15 -2.98; Nb 0.79 1.52 2.82; N -2.73 -1.19 1.66; N 0.63 -0.66 3.33; Nb 2.16 2.83 0.51"}, "moving_most_across_the_top": "Nb, 3.3 Å from the guest", "at_the_end": {"neighbours": {"N": {"count": 2, "shortest_Å": 2.01, "mean_Å": 2.08}, "Nb": {"count": 6, "shortest_Å": 2.73, "mean_Å": 3.11}}, "charge_e": 1.2, "volume_Å³": 17.9, "moment_μB": 0.0}, "jump_Å": 1.85, "neighbours_left_behind": 9, "other_atoms_that_moved_over_1_Å": [], "band": [[0.0, 0.0], [0.3, 0.15], [0.8, 0.33], [1.1, 0.35], [1.4, 0.28], [1.6, 0.27], [1.6, 0.28], [1.8, 0.4], [1.9, 0.32], [1.9, 0.4], [1.9, 0.46]], "band's_warnings": ["barrier_unreliable"], "other_bands'_tops_eV": ["0.46 (to no well)"], "moved_with_spin": false, "rise_in_the_cell's_pressure_from_start_to_top_GPa": -0.45, "estimated_change_at_a_relaxed_volume_eV": {"barrier": 0.0}}, "notes_on_the_results": {"doubts": ["The end lies under 0.05 eV below the top, on the band or in the single points, so the guest may fall straight back."]}}, {"hop": 2, "cell": 1, "between_sites_of": "Nb", "barrier_eV": {"r²SCAN": 0.86, "PBEsol": 0.91, "RPBE": 0.81}, "end_over_start_eV": {"r²SCAN": 0.5, "PBEsol": 0.57, "RPBE": 0.53}, "substitution_energy_eV": {"r²SCAN": 4.52, "PBEsol": 4.49, "RPBE": 4.19}, "binding_to_the_vacancy_eV": {"r²SCAN": 0.3, "PBEsol": 0.38, "RPBE": 0.17}, "activation_over_the_host's_own_atom_eV": {"r²SCAN": -0.2, "PBEsol": -0.37, "RPBE": -0.27}, "barrier_of_the_host's_own_atom_eV": {"r²SCAN": 0.76, "PBEsol": 0.9, "RPBE": 0.91}, "vacancy's_formation_energy_with_no_guest_eV": {"r²SCAN": 1.62, "PBEsol": 2.1, "RPBE": 1.29}, "log10_of_the_hop's_rate_per_s": {"100 °C": {"r²SCAN": 1.3, "PBEsol": 0.6, "RPBE": 2.0, "spread": 1.4}, "400 °C": {"r²SCAN": 6.7, "PBEsol": 6.3, "RPBE": 7.1, "spread": 0.8}}, "in_r²SCAN": {"with_no_vacancy": {"distance_from_the_site_Å": 0.2, "neighbours": {"N": {"count": 2, "shortest_Å": 2.12, "mean_Å": 2.29}, "Nb": {"count": 10, "shortest_Å": 2.83, "mean_Å": 3.06}}, "charge_e": 0.42, "volume_Å³": 18.1, "moment_μB": 0.0}, "at_the_start": {"neighbours": {"N": {"count": 3, "shortest_Å": 2.08, "mean_Å": 2.14}, "Nb": {"count": 9, "shortest_Å": 2.85, "mean_Å": 3.12}}, "charge_e": 1.08, "volume_Å³": 16.3, "moment_μB": 0.0, "atoms_near": "N -1.69 -0.57 1.06; N -1.08 -0.34 -1.75; N 1.05 1.93 -0.55; N 2.58 0.14 0.87; N 1.90 -0.43 -2.00; Nb -0.97 1.07 2.46; Nb 2.23 -1.78 -0.24; N -1.29 2.51 0.80; Nb 1.51 -0.87 2.43; Nb 0.70 1.48 -2.60; Nb 1.75 2.03 1.58; N 0.84 -2.63 1.44; Nb -2.54 -1.73 -0.71; Nb 0.22 -2.07 -2.44; Nb 3.10 1.10 -0.93; Nb -1.16 -1.94 2.56"}, "at_the_top": {"neighbours": {"N": {"count": 3, "shortest_Å": 2.02, "mean_Å": 2.15}, "Nb": {"count": 7, "shortest_Å": 3.07, "mean_Å": 3.26}}, "charge_e": 1.32, "volume_Å³": 18.4, "moment_μB": 0.0, "atoms_near": "N -0.56 -1.02 1.66; N -0.43 1.71 1.23; N -0.41 -1.44 -1.71; N 2.10 1.45 -0.50; Nb 1.66 0.72 -2.48; N -2.97 -0.88 -0.50; N -0.02 2.07 -2.40; Nb 0.59 3.08 -0.66; Nb 2.59 1.19 1.59; Nb -2.77 -0.92 1.55; Nb -0.37 0.52 3.24; N 3.11 -0.79 0.82; Nb -1.82 -2.66 -0.79; N 2.54 -1.18 -1.90; Nb -2.56 1.88 1.20; N -2.79 2.16 -0.70"}, "moving_most_across_the_top": "the guest", "at_the_end": {"neighbours": {"N": {"count": 3, "shortest_Å": 2.09, "mean_Å": 2.17}, "Nb": {"count": 6, "shortest_Å": 2.85, "mean_Å": 3.14}}, "charge_e": 1.18, "volume_Å³": 17.9, "moment_μB": 0.0}, "jump_Å": 1.72, "neighbours_left_behind": 7, "other_atoms_that_moved_over_1_Å": [], "band": [[0.0, 0.0], [0.1, 0.03], [0.5, 0.37], [0.8, 0.68], [1.1], [1.6, 0.64], [1.7, 0.6], [1.6, 0.68], [1.7, 0.65], [1.7, 0.6]], "moved_with_spin": false, "rise_in_the_cell's_pressure_from_start_to_top_GPa": 0.98, "estimated_change_at_a_relaxed_volume_eV": {"barrier": -0.02}}}, {"hop": 3, "cell": 2, "between_sites_of": "Nb", "barrier_eV": {"r²SCAN": 0.79, "PBEsol": 0.76, "RPBE": 0.77}, "end_over_start_eV": {"r²SCAN": 0.48, "PBEsol": 0.43, "RPBE": 0.56}, "substitution_energy_eV": {"r²SCAN": 4.09, "PBEsol": 4.03, "RPBE": 3.64}, "binding_to_the_vacancy_eV": {"r²SCAN": -0.08, "PBEsol": 0.1, "RPBE": -0.03}, "activation_over_the_host's_own_atom_eV": {"r²SCAN": -1.55, "PBEsol": -1.92, "RPBE": -1.47}, "barrier_of_the_host's_own_atom_eV": {"r²SCAN": 2.43, "PBEsol": 2.58, "RPBE": 2.27}, "vacancy's_formation_energy_with_no_guest_eV": {"r²SCAN": 0.37, "PBEsol": 0.47, "RPBE": -0.12}, "log10_of_the_hop's_rate_per_s": {"100 °C": {"r²SCAN": 2.2, "PBEsol": 2.6, "RPBE": 2.5, "spread": 0.4}, "400 °C": {"r²SCAN": 7.2, "PBEsol": 7.4, "RPBE": 7.4, "spread": 0.2}}, "in_r²SCAN": {"with_no_vacancy": {"distance_from_the_site_Å": 0.7, "neighbours": {"N": {"count": 3, "shortest_Å": 2.2, "mean_Å": 2.33}, "Nb": {"count": 6, "shortest_Å": 2.79, "mean_Å": 3.0}}, "charge_e": 0.47, "volume_Å³": 20.0, "moment_μB": 0.0}, "at_the_start": {"neighbours": {"N": {"count": 3, "shortest_Å": 2.2, "mean_Å": 2.33}, "Nb": {"count": 7, "shortest_Å": 2.97, "mean_Å": 3.21}}, "charge_e": 0.9, "volume_Å³": 20.3, "moment_μB": 0.0, "atoms_near": "N 1.68 1.28 -0.58; N -2.05 -1.10 -0.52; N 0.61 -2.33 0.00; N -1.67 1.08 1.68; N 1.58 0.16 2.36; Nb 0.79 1.07 -2.65; Nb -1.95 0.10 -2.33; Nb -0.86 -2.63 -1.28; N -1.09 -1.91 2.34; Nb -3.25 0.65 0.25; Nb 2.49 1.78 1.32; N -2.37 1.90 -1.39; Nb 3.26 -0.09 -0.86; Nb 2.50 -1.66 1.64; Nb 0.06 1.57 3.15"}, "at_the_top": {"neighbours": {"N": {"count": 2, "shortest_Å": 2.12, "mean_Å": 2.22}, "Nb": {"count": 5, "shortest_Å": 2.88, "mean_Å": 3.08}}, "charge_e": 0.8, "volume_Å³": 22.0, "moment_μB": 0.0, "atoms_near": "N 2.02 0.17 -0.61; N -1.51 -0.01 1.78; N -2.19 0.89 -1.31; N -1.81 -2.12 -0.45; Nb 1.08 0.05 -2.67; Nb -1.71 -0.93 -2.23; N 1.74 -0.94 2.37; Nb 2.68 0.69 1.40; Nb -3.11 -0.45 0.29; N 0.85 2.20 -2.20; Nb 0.27 0.49 3.24; N 1.40 2.13 2.23; N 0.98 -3.29 0.21; N -1.50 3.04 1.20"}, "moving_most_across_the_top": "the guest", "at_the_end": {"neighbours": {"N": {"count": 2, "shortest_Å": 2.16, "mean_Å": 2.2}, "Nb": {"count": 7, "shortest_Å": 2.91, "mean_Å": 3.19}}, "charge_e": 0.91, "volume_Å³": 21.0, "moment_μB": 0.0}, "jump_Å": 1.76, "neighbours_left_behind": 5, "other_atoms_that_moved_over_1_Å": [], "band": [[0.0, 0.0], [0.1, 0.02], [0.3, 0.11], [0.6, 0.36], [0.8, 0.68], [1.1, 0.85], [1.4, 0.65], [1.7, 0.53], [1.8, 0.49]], "moved_with_spin": false, "rise_in_the_cell's_pressure_from_start_to_top_GPa": -0.03, "estimated_change_at_a_relaxed_volume_eV": {"barrier": 0.0}}}, {"hop": 4, "cell": 3, "between_sites_of": "Nb", "no_barrier": "From both sites the guest relaxed to within 1 Å of one place, so it makes no hop between them.", "no_binding": "The guest's places with and without the vacancy are 2.5 Å apart, so the difference between two sites would count as binding.", "doubts": ["At the start, the guest lies over 1 Å from its place in the hop of the host's own atom."], "substitution_energy_eV": {"r²SCAN": 3.49, "PBEsol": 3.65, "RPBE": 3.29}, "barrier_of_the_host's_own_atom_eV": {"r²SCAN": 0.47, "PBEsol": 0.57, "RPBE": 0.51}, "vacancy's_formation_energy_with_no_guest_eV": {"r²SCAN": 1.53, "PBEsol": 1.88, "RPBE": 1.11}, "in_r²SCAN": {"with_no_vacancy": {"distance_from_the_site_Å": 0.4, "neighbours": {"N": {"count": 1, "shortest_Å": 2.4, "mean_Å": 2.4}, "Nb": {"count": 7, "shortest_Å": 2.69, "mean_Å": 2.91}}, "charge_e": -0.19, "volume_Å³": 21.9, "moment_μB": 0.0}, "at_the_start": {"neighbours": {"N": {"count": 1, "shortest_Å": 2.11, "mean_Å": 2.11}, "Nb": {"count": 4, "shortest_Å": 2.77, "mean_Å": 2.87}}, "charge_e": 0.04, "volume_Å³": 24.6, "moment_μB": 0.0, "atoms_near": "N -0.47 -1.26 -1.63; N -0.34 -2.34 1.44; Nb 2.44 1.20 0.55; Nb -0.80 2.66 -0.57; Nb 0.34 0.99 -2.71; Nb -0.76 -0.90 2.71; N -2.13 0.50 2.12; N 0.15 2.79 1.34; N 2.34 -2.43 -0.09; Nb -2.91 0.48 -1.90; N -1.63 2.01 -2.44"}}}], "run_times": ["r²SCAN relaxations and elastic bands in our DFT code, for a hop into a vacancy, 3 runs (111 atoms): 34 to 56 s each on one H200.", "searches for lower electronic states, and single points in r²SCAN, PBEsol and RPBE, in our DFT code, 7 runs (111 to 112 atoms): 28 to 86 s each on one H200.", "a search for paths on the learned potential PET-MAD-S 1.6, 4 runs (111 atoms): 72 to 767 s each on 4 vCPUs (AMD EPYC, Intel Xeon).", "r²SCAN relaxations and elastic bands in our DFT code, for a hop into a vacancy, 5 runs (111 atoms): 21 to 50 s each on one H100.", "searches for lower electronic states, and single points in r²SCAN, PBEsol and RPBE, in our DFT code, 8 runs (111 to 112 atoms): 31 to 84 s each on one H100.", "r²SCAN relaxations in our DFT code, of a guest on the host's site, 4 runs (112 atoms): 131 to 195 s each on 8 vCPUs (AMD EPYC 9755).", "r²SCAN relaxation of an element's crystal in our DFT code, 2 runs (1 to 2 atoms): 9 to 18 s each on 8 vCPUs (AMD EPYC).", "PBEsol relaxation of an element's crystal in our DFT code, 2 runs (1 to 2 atoms): 7 to 12 s each on 8 vCPUs (AMD EPYC).", "RPBE relaxation of an element's crystal in our DFT code, 2 runs (1 to 2 atoms): 6 to 16 s each on 8 vCPUs (AMD EPYC)."]}